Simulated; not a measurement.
{"formula": "V5CoIr4", "space_group": "P4/mmm", "property": "Bader charges", "method": {"name": "r²SCAN, with Bader's analysis of the density", "program": "our DFT code", "known_error": "In our tests on over 100 crystals, our DFT code's and VASP's mean charges of an element differed by 0.01 e in the median, and by about 0.3 e at most, in perchlorates, where our DFT code's match a calculation with all the electrons."}, "notes": ["Sites are numbered by element in the order of the structure's list, and are given only where an element's atoms differ by 0.05 e or more.", "A Bader charge is not an oxidation state: in a salt it's usually smaller, and in an alloy it also counts how the atoms share the space.", "Our own script averages the atoms' charges, and gives any maximum of the density on a bond between two like atoms of a non-metal or metalloid to those atoms.", "Electrons between the atoms, as in an electride, count as an atom's unless the density has a maximum there.", "The values leave out spin–orbit coupling.", "The remaining notes are on the crystal's structure and ground state.", "r²SCAN puts the magnetic metals Cr, Fe and Co too low in energy beside many of their compounds, so one that has been made can seem unstable, most of all where that element is among its competing phases.", "r²SCAN can give a metal moments that are too large, or that the real one lacks, and can choose the wrong order."], "caution": "The crystal's structure or ground state is in some doubt; see the notes after the results.", "values": {"mean_charges_e": {"V": 1.14, "Co": -0.84, "Ir": -1.22}, "charges_of_unlike_sites_e": {"V1": 1.24, "V2": 1.18, "V3": 1.06}, "mean_basin_volumes_Å3": {"V": 9.3, "Co": 13.6, "Ir": 18.4}}, "structure": {"cell": {"a": 2.768, "c": 17.467}, "sites": [["V", "1a", 0, 0, 0], ["V", "2g", 0, 0, 0.2066], ["V", "2g", 0, 0, 0.4107], ["Co", "1d", 0.5, 0.5, 0.5], ["Ir", "2h", 0.5, 0.5, 0.1017], ["Ir", "2h", 0.5, 0.5, 0.3123]], "relaxed_in": "r²SCAN", "starting_structure": "a calculated one from the Alexandria database"}, "ground_state": {"method": "r²SCAN", "program": "our DFT code", "energy_above_hull_meV_per_atom": 79, "magnetic_order": "ferrimagnetic", "kind_of_order_is_decided_in_this_method": false}, "notes_on_the_results": {"notes": ["The remaining notes are on the crystal's structure and ground state.", "The magnetic order is undecided, since the lowest states are too close to rank with confidence."]}, "run_times": {"this_property": ["Our DFT code, r²SCAN single point with Bader charges (10 atoms, 676 k-points, spin-polarised): 2.0 min on 4 vCPUs (AMD EPYC)."]}}